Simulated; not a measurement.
{"formula": "Cd(OH)Cl", "space_group": "P6_3mc", "property": "Raman spectrum", "method": {"name": "harmonic modes at Γ, from force constants by displacements in r²SCAN+rVV10, and Born charges and Raman tensors by perturbation theory in r²SCAN, with Placzek's formula for a powder's areas at 532 nm and 300 K, off resonance", "program": "The DFT code, with our own scripts for the modes, their symmetries and their areas", "known_error": "In our tests on 40 insulators, half of 110 measured Raman lines were met within 1.4%, and nine in ten within 7%; the line of largest area was the one that is measured strongest in 8 of 10 crystals (whose spectra we took from memory), and no efficiency was set against a measured one."}, "notes": ["Strongest means of largest area. Widths aren't calculated, and a narrow line may stand taller.", "Only a few kinds of bond are examined in naming a mode's motion, so it may also stretch others.", "Polar modes are given at their transverse frequencies, with only the Raman area that is scattered within about 15 cm⁻¹ of those. Their longitudinal and oblique waves scatter at other frequencies, and are left out of the lines, the total and the shares.", "Stability away from Γ wasn't calculated.", "The remaining notes are on the crystal's structure and ground state.", "The gap in r²SCAN+rVV10 is typically 20 to 30% too narrow, by our tests."], "values": {"lines_allowed_by_symmetry": 10, "strongest_line_cm-1": 3704, "strongest_line_percent_of_area": 39, "strongest_line_efficiency_1e-9_per_cm_per_sr": 130, "total_efficiency_1e-9_per_cm_per_sr": 340, "lines": [{"frequency_cm-1": 40, "symmetry": "E2", "area_percent_of_strongest": null, "kinetic_energy_and_motion": "Cd 75%, Cl 15%"}, {"frequency_cm-1": 112, "symmetry": "E2", "area_percent_of_strongest": 34, "kinetic_energy_and_motion": "Cl 84%"}, {"frequency_cm-1": 119, "symmetry": "E1", "area_percent_of_strongest": 2, "kinetic_energy_and_motion": "Cl 78%, Cd 19%"}, {"frequency_cm-1": 187, "symmetry": "A1", "area_percent_of_strongest": 59, "kinetic_energy_and_motion": "Cl 66%, Cd 29%"}, {"frequency_cm-1": 303, "symmetry": "E1", "area_percent_of_strongest": 4, "kinetic_energy_and_motion": "O 81%; shifts OH groups"}, {"frequency_cm-1": 304, "symmetry": "E2", "area_percent_of_strongest": 20, "kinetic_energy_and_motion": "O 81%; shifts OH groups"}, {"frequency_cm-1": 351, "symmetry": "A1", "area_percent_of_strongest": 15, "kinetic_energy_and_motion": "O 80%; shifts OH groups"}, {"frequency_cm-1": 725, "symmetry": "E1", "area_percent_of_strongest": 3, "kinetic_energy_and_motion": "H 93%; turns OH groups"}, {"frequency_cm-1": 728, "symmetry": "E2", "area_percent_of_strongest": 18, "kinetic_energy_and_motion": "H 93%; turns OH groups"}, {"frequency_cm-1": 3704, "symmetry": "A1", "area_percent_of_strongest": 100, "kinetic_energy_and_motion": "H 94%; stretches O–H"}], "optical_modes_by_where_symmetry_allows_them": {"Raman": "4E2", "Raman and infrared": "3A1 + 3E1", "neither Raman nor infrared": "4B1"}, "mean_electronic_permittivity": 3.4}, "structure": {"cell": {"a": 3.674, "c": 10.079}, "sites": [["Cd", "2b", "1/3", "2/3", 0], ["O", "2a", 0, 0, 0.0773], ["H", "2a", 0, 0, 0.1735], ["Cl", "2b", "1/3", "2/3", 0.3311]], "relaxed_in": "r²SCAN+rVV10", "starting_structure": "a measured one from the Crystallography Open Database"}, "ground_state": {"method": "r²SCAN+rVV10", "program": "dft", "energy_above_hull_meV_per_atom": 0, "magnetic_order": "none"}, "notes_on_the_results": {"notes": ["Its lines under 50 cm⁻¹ aren't counted among the strongest, in the shares or in the efficiencies. They lie close to the laser's own line, and their areas go nearly as the inverse square of an unsure frequency. As calculated, and in percent of the strongest line above 50 cm⁻¹, the area is 42 at 40 cm⁻¹.", "In the vibration at 3704 cm⁻¹, with the largest move of an atom taken as 0.1 Å, the first-order changes of length include +0.11 Å for O–H (0.97 Å long)."]}, "run_times": {"this_property": ["r²SCAN+rVV10 finite-difference Γ-point phonons with their ground state (8 atoms, 108 k-points): 19 s on 16 vCPUs (AMD EPYC).", "r²SCAN DFPT permittivity and Born charges with their ground state (8 atoms, 108 k-points, further k-points of its own for the field's response): 15 s on 4 vCPUs (AMD EPYC).", "r²SCAN DFPT Raman tensors and χ⁽²⁾ with their ground state (8 atoms, 50 k-points, 192-point k-mesh for the density and further k-points of its own for the field's response): 41 s on 16 vCPUs (AMD EPYC).", "Together these used 17 vCPU-minutes."]}}